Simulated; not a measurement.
{"formula": "CaLaON", "space_group": "P4/mmm", "property": "dielectric response", "method": {"name": "r²SCAN perturbation theory, at 0 K", "program": "dft", "known_error": "In our tests against measurements, in r²SCAN, electronic permittivities of main-group and closed-shell compounds were typically 4% too high (65 crystals), and static ones over 40 were from 6 to 130% too high, the largest worst (8, mostly measured at room temperature)."}, "notes": ["In our tests on crystals that have gaps under 1.5 eV and no Pb or Bi, the electronic permittivity was up to 40% off.", "The indices and the reflectance, at normal incidence, hold well below the gap and above the vibrations, and the polarisability is by Clausius and Mossotti's relation. A single permittivity is a mean over directions, and the single index and the reflectance follow from the mean electronic permittivity. The principal indices are listed lowest first, and the birefringence is their spread.", "Tensors have x along a and y in the plane of a and b, and a Born tensor is that of the atom at its site's listed position, with a row for each direction of the field.", "The listed frequencies are harmonic, at Γ and transverse, with each degenerate set given once. Stability away from Γ wasn't calculated."], "caution": "Some of these results are doubtful; see the notes after them.", "structure": {"cell": {"a": 3.635, "c": 5.031}, "sites": [["Ca", "1a", 0, 0, 0], ["La", "1d", 0.5, 0.5, 0.5], ["O", "1c", 0.5, 0.5, 0], ["N", "1b", 0, 0, 0.5]], "relaxed_in": "r²SCAN", "starting_structure": "a calculated one from the Open Quantum Materials Database"}, "values": {"static_permittivity": 191, "electronic_permittivity": 6.19, "ionic_permittivity": 185, "refractive_index": 2.49, "principal_refractive_indices": [2.353, 2.552, 2.552], "birefringence": 0.199, "reflectance_below_the_gap": 0.182, "electronic_polarisability_Å3_per_formula_unit": 10.1, "static_permittivity_tensor": [[187, 0, 0], [0, 187, 0], [0, 0, 198]], "electronic_permittivity_tensor": [[6.51, 0, 0], [0, 6.51, 0], [0, 0, 5.53]], "born_charges_e": [{"site": "Ca", "mean": 2.41, "tensor": [[2.22, 0, 0], [0, 2.22, 0], [0, 0, 2.78]]}, {"site": "La", "mean": 4.51, "tensor": [[4.76, 0, 0], [0, 4.76, 0], [0, 0, 4.01]]}, {"site": "O", "mean": -2.63, "tensor": [[-2.16, 0, 0], [0, -2.16, 0], [0, 0, -3.56]]}, {"site": "N", "mean": -4.29, "tensor": [[-4.82, 0, 0], [0, -4.82, 0], [0, 0, -3.22]]}], "infrared_active_frequencies_cm-1": [78, 88, 131, 201, 228, 354], "permittivity_that_each_adds": [63.7, 114, 2.17, 4.33, 0.1, 0.49], "other_optical_frequencies_cm-1": [], "highest_polar_longitudinal_frequency_cm-1": 528}, "ground_state": {"method": "r²SCAN", "program": "dft", "energy_above_hull_meV_per_atom": 71, "magnetic_order": "none"}, "notes_on_the_results": {"notes": ["The least direct gap is only 0.70 eV in r²SCAN, whose gaps are usually too narrow, so the electronic permittivity and the figures that grow with it may be too large. In our tests r²SCAN's ε∞ was 7% above measurement in GaAs, but 29% in Cu₂O, whose band edge has d states.", "Of the 185 that the ions add to the mean permittivity, 114 comes from the vibration at 88 cm⁻¹ (kinetic energy 49% N, 29% O and 21% La) and 63.7 from that at 78 cm⁻¹ (75% N and 12% O). The polar vibrations' mean frequency, weighted by what each adds and taken over inverse squares, is 85 cm⁻¹.", "The lowest optical vibration's kinetic energy is 75% N and 12% O, and the highest one's 65% O, 18% N and 16% Ca.", "The structure's symmetry forbids piezoelectricity.", "The remaining notes are on the crystal's structure and ground state.", "In r²SCAN, a gap as narrow as this crystal's is often half the real one, or less."]}, "run_times": {"this_property": ["r²SCAN DFPT Γ-point phonons, permittivity and Born charges with their ground state (4 atoms, 576 k-points, further k-points of its own for the field's response): 13 s on 16 vCPUs (AMD EPYC).", "r²SCAN DFPT Γ-point phonons with their ground state (4 atoms, 2,268 k-points): 19 s on 16 vCPUs (AMD EPYC).", "Together these used 8.5 vCPU-minutes."]}}